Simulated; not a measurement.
{"formula": "MoO3", "space_group": "P6_3/m", "property": "refractive index and optical absorption", "method": {"name": "r²SCAN by independent particles, moved to HSE06's gap, without excitons, local fields, phonons or spin–orbit coupling", "program": "dft", "known_error": "In our tests on 54 crystals with direct gaps over 1.2 eV, it missed the refractive index measured below the gap by 3% on average, while Abbe numbers were about a quarter too high, and absorption near the edge was often only half the measured."}, "notes": ["The onsets share the error of HSE06's gap. In our tests on 35 oxides of early transition metals to which it gave over 4 eV, HSE06's gap was always wider than the measured one, mostly an edge of absorption, by 1.0 eV on average.", "Coordinates of k are in the reciprocal axes of the conventional cell.", "The remaining notes are on the crystal's structure and ground state.", "In a wide-gap oxide of Ti, V, Nb, Ta, Mo or W, the gap in r²SCAN is typically 0 to 15% below the measured edge of absorption, by our tests."], "caution": "The crystal's structure or ground state is in some doubt; see the notes after the results.", "values": {"refractive_index_at_long_wavelengths": 2.06, "electronic_permittivity": 4.23, "refractive_index_at_589_nm": 2.12, "refractive_index_at_589_nm_by_polarisation": {"across c": 2.17, "along c": 2.02}, "birefringence_at_long_wavelengths": 0.139, "birefringence_at_589_nm": 0.145, "abbe_number": 24, "onset_of_direct_absorption_at_1_per_μm_eV": 4.53, "onset_above_band_gap_eV": 0.21, "onset_of_direct_absorption_at_10_per_μm_eV": 5.03, "direct_absorption_at_589_nm_per_μm": 0, "efficiency_of_an_ideal_solar_cell_0.5_μm_thick_by_direct_absorption_percent": 0.0}, "measured": ["Measured on MoO3 (Pnma): electronic permittivity 5.31.", "Measured on MoO3 (Pnma): electronic permittivity 5.7.", "Measured on MoO3 (Pnma): refractive index 2.3."], "structure": {"cell": {"a": 10.745, "c": 3.692}, "sites": [["Mo", "6h", 0.1086, 0.461, 0.25], ["O", "6h", 0.0141, 0.2818, 0.25], ["O", "6h", 0.2153, 0.7155, 0.25], ["O", "6h", 0.5013, 0.422, 0.25]], "relaxed_in": "r²SCAN", "starting_structure": "a calculated one from the Open Quantum Materials Database"}, "ground_state": {"method": "r²SCAN", "program": "dft", "energy_above_hull_meV_per_atom": 45, "magnetic_order": "none"}, "notes_on_the_results": {"notes": ["Every transition is moved up by 1.13 eV, which makes the least direct gap 4.45 eV, as in HSE06. The band gap in HSE06 is 4.32 eV, and without phonons nothing is absorbed between the two.", "The transition across r²SCAN's least direct gap, at a point near k = (0.5, 0, 0.39), is forbidden or nearly so: its Kane energy 2|p|²/m is under 0.01 eV. The first transition at that point whose mean Kane energy is 1 eV or more lies 0.91 eV higher.", "The polarisations' onsets lie close together: their spread, from where one reaches 1 per μm to where all do, is 0.04 eV.", "Up to 11 eV, the mean ε₂, smoothed by 0.1 eV, has peaks of 7.9 at 5.7 eV, 8.3 at 6.2 eV and 5.7 at 9.3 eV.", "The remaining notes are on the crystal's structure and ground state.", "The crystal lies 45 meV per atom above another structure of this formula, one from the Materials Project in space group P2_1/c.", "Another structure of this formula, a measured one (COD 9014987) in space group Pnma, lies 17 meV per atom below the crystal."]}, "run_times": {"this_property": ["HSE06 single point with band energies, 2 runs (24 atoms, 20 k-points): 22 s (bands at 5 k-points) and 28 s (bands at 1 k-point) on 16 vCPUs (AMD EPYC).", "r²SCAN single point with independent-particle optics, 2 runs (24 atoms, 72 k-points): 31 s (1 k-point for the optics, 70 empty bands) and 17 min (107 empty bands, k·p interpolation between the k-points) on 4 vCPUs (AMD EPYC).", "Together these used 82 vCPU-minutes."]}}